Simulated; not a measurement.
{"formula": "Ce5Tl3", "space_group": "I4/mcm", "property": "surface energy and work function", "of": {"face": "(1 0 1)", "terminations": ["Tl, with Ce at 0.34 Å beneath it as cut", "Ce, with Ce at 0.96 Å beneath it as cut"]}, "method": {"name": "r²SCAN on a slab", "program": "dft", "known_error": "In our r²SCAN tests on four faces of Fe and Ni, work functions were 0.25 to 1.0 eV too low, and Fe's mean surface energy matched measurement; other magnets' are untested."}, "notes": ["The slab was started in the crystal's magnetic order, and no other was tried at the face.", "Its f electrons can settle in other orbitals than the crystal's, which isn't checked directly. In our tests that moved a metal's surface energy by about 0.1 J/m², and made an oxide's far too high.", "The surface stress is rough: in our test on one face of a metal, it went from 0.8 to 1.9 N/m with the mesh and the thickness.", "The moments are sizes, for each element's outermost atoms, however deep those lie. Each is within a sphere whose radius is about 0.4 of its atom's shortest bond, so a change in that bond at the face changes the value by that alone.", "The cut breaks 17.7 Ce–Tl (3.27 to 3.56 Å), 15.5 Ce–Ce (3.08 to 4.02 Å) and 1.1 Tl–Tl (3.08 Å) bonds per nm², for the two new faces together.", "The slab's two sides differ, so its energy and stress are their means, and any pair of numbers is in the order of the terminations.", "The slab is bare and stoichiometric. A learned potential (PET-OMat) chose its cut and starting positions, from which r²SCAN relaxed it, with its middle held. A reconstruction may have been missed, and no other thickness was tried.", "The values leave out spin–orbit coupling.", "The remaining notes are on the crystal's structure and ground state.", "r²SCAN leaves the 4f electron of trivalent Ce at the Fermi level, which can make an insulator a metal. A partly filled 4f shell has several states in r²SCAN, and a calculation can end in one that is up to 0.1 eV per atom above the lowest.", "r²SCAN can give a metal moments that are too large, or that the real one lacks, and can choose the wrong order."], "caution": "Some of these results are doubtful; see the notes after them.", "structure": {"cell": {"a": 12.742, "c": 6.167}, "sites": [["Ce", "4b", 0, 0.5, 0.25], ["Ce", "16k", 0.0866, 0.222, 0], ["Tl", "4a", 0, 0, 0.25], ["Tl", "8h", 0.1598, 0.6598, 0]], "relaxed_in": "r²SCAN", "starting_structure": "a calculated one from the Open Quantum Materials Database", "slab": {"atoms": 32, "thickness_A": 11.1, "surface_cell": {"a": 9.52, "b": 9.52, "gamma": 84.0}}}, "values": {"mean_surface_energy_J_per_m2": 0.86, "work_function_eV": [3.27, 2.78], "mean_tensile_surface_stress_averaged_over_directions_N_per_m": 0.4, "outer_atoms_move_out_from_slab_middle_A": [{"Tl": -0.31}, {"Ce": -0.43}], "moment_within_spheres_of_topmost_atoms_μB": [{"Ce": 1.18}, {"Ce": 1.23}], "their_moment_within_spheres_in_the_crystal_μB": [{"Ce": 1.15}, {"Ce": 1.15}]}, "ground_state": {"method": "r²SCAN", "program": "dft", "energy_above_hull_meV_per_atom": 0, "magnetic_order": "ferromagnetic"}, "notes_on_the_results": {"notes": ["Those differ slightly, which adds to the error of any difference between the runs, and can by itself fail a check.", "Another cut of this face gives 0.83 J/m².", "The remaining notes are on the crystal's structure and ground state.", "Learned potentials relaxed some other structures of this formula and put them higher, and DFT didn't calculate them, so one may still be lower."]}, "run_times": {"this_property": ["The learned potential PET-OMat, first guess at the structure, which DFT may not use (16 atoms): 12 s on 4 vCPUs (AMD EPYC).", "The learned potential PET-OMat, screening and relaxations of candidate slabs, 4 runs (at most 96 atoms): from 1.7 min (1 face) to 12 min (12 faces) on 16 vCPUs (AMD EPYC), summing to 21 min.", "r²SCAN relaxation in a fixed cell, 5 runs (spin-polarised, cell with vacuum): from 22 min (32 atoms, 16 k-points, 23 steps) to 64 min (64 atoms, 12 k-points, 13 steps) on 16 vCPUs, summing to 3.2 h.", "r²SCAN single point, 8 runs (spin-polarised): from 8.7 min (16 atoms, 480 k-points) to 54 min (32 atoms, 36 k-points, cell with vacuum) on 16 vCPUs, summing to 2.7 h.", "r²SCAN single point (16 atoms, 432 k-points, spin-polarised): 21 min on 16 vCPUs (Intel Xeon).", "Together these used 106 vCPU-hours.", "These runs were for 5 cuts of its faces together."]}}